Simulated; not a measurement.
{"formula": "NiPt", "space_group": "P4/mmm", "property": "dilute substitutional solute", "of": {"solute": "La"}, "method": {"name": "r²SCAN supercell, relaxed in a fixed cell and corrected for its strain", "program": "dft", "known_error": "In pure non-magnetic metals, plain r²SCAN missed 22 measured heats of solution by 0.13 eV on average and up to 0.5, 32 changes of volume by 0.6 Å³ and up to 3.8, with transition metals' the worst, and 18 bindings with a vacancy by 0.07 eV and up to 0.2, and all three heats at saturation were 0.3 to 0.7 eV too high; no compound was checked; no magnet was checked in this functional."}, "notes": ["One atom of La took the place of one of Ni or Pt in a ferromagnetic supercell of 64 atoms that repeats every 10.5 Å, and the atoms were relaxed in the fixed cell. Each of two unlike sites was calculated.", "No site between the atoms was calculated. Each relaxation kept its starting symmetry, so a lower form with less would have been missed. Zero-point motion and the entropy of vibrations are left out.", "The values leave out spin–orbit coupling.", "The remaining notes are on the crystal's structure and ground state.", "r²SCAN can give a metal moments that are too large, or that the real one lacks, and can choose the wrong order."], "caution": "Some of these results are doubtful; see the notes after them.", "values": {"replaces": "Ni", "heat_of_solution_from_its_element_eV": -0.05, "chemical_potential_of_the_replaced_atom_for_that_heat_from_its_element_eV": -0.16, "heat_of_solution_at_saturation_eV": 3.96, "change_of_volume_Å3_per_solute_atom": 20.3}, "structure": {"cell": {"a": 2.71, "c": 3.572}, "sites": [["Ni", "1a", 0, 0, 0], ["Pt", "1d", 0.5, 0.5, 0.5]], "relaxed_in": "r²SCAN", "starting_structure": "a calculated one from the Materials Project"}, "ground_state": {"method": "r²SCAN", "program": "dft", "energy_above_hull_meV_per_atom": 0, "magnetic_order": "ferromagnetic"}, "notes_on_the_results": {"notes": ["Its heat of solution on Ni is −0.05 eV, counted from double hcp La (space group P6_3/mmc), so dissolving it gives off heat. That is for the growth of the host that favours the solute most, with a chemical potential, counted from the element at 0 K, of −0.16 eV for Ni, in equilibrium with solid Ni₃Pt₅ from Alexandria. It would be 0.57 eV on Pt, in the growth that favours each. So those differences aren't site preferences. In a growth in which the host is poorest in Ni, the La prefers the site of Ni to that of Pt by 0.73 eV. In a growth in which the host is poorest in Pt, the La prefers the site of Ni to that of Pt by 0.51 eV. At saturation the heat on Ni is 3.96 eV, with chemical potentials, counted from the elements at 0 K, of −3.90 eV for La and −0.05 eV for Ni, in equilibrium with solid LaPt₅ from the Materials Project and solid Ni₃Pt from the Materials Project. The higher that is, the less dissolves.", "Relaxing moves the nearest atoms: 8 Pt by 0.15 Å outwards on average; 4 Ni by 0.10 Å outwards on average. By the cell's stress and the host's bulk modulus, each atom of La would swell the crystal by 20.3 Å³, or 155% of a mean atom's volume. For the fixed cell's strain, 0.23 eV has been taken off its energy there. For so large a misfit, larger cells changed the heats by up to 0.2 eV in our tests. The La has next to no moment. It changes the crystal's net moment by −2.02 μB.", "The remaining notes are on the crystal's structure and ground state.", "Learned potentials relaxed some other structures of this formula and put them higher, and DFT didn't calculate them, so one may still be lower."]}, "run_times": {"this_property": ["Choice of a supercell: 3 s on 16 vCPUs (Intel Xeon).", "r²SCAN single point, 3 runs (2 atoms, 6,144 k-points, spin-polarised): 10 to 19 s each on 4 vCPUs (AMD EPYC), summing to 46 s.", "r²SCAN single point, 3 runs (64 atoms, 192 k-points, spin-polarised): 5.5 to 6.2 min each on 16 vCPUs (AMD EPYC), summing to 18 min.", "r²SCAN relaxation in a fixed cell, 4 runs (64 atoms, 3×3×3 k-mesh, spin-polarised): from 91 s (4 steps) to 3.5 min (9 steps) on 16 vCPUs (AMD EPYC), summing to 11 min.", "Together these used 7.7 vCPU-hours.", "Its runs, timed or not, include those on the perfect crystal, but not any shared ones behind its elements' energies and its competing phases."]}}